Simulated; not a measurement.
{"formula": "BaCa2Zn2Sn2", "space_group": "R-3m", "property": "orbital make-up of the electronic states", "method": {"name": "r²SCAN, with Löwdin's projections of the states", "program": "our DFT code", "known_error": "In our tests on 61 crystals, our DFT code and VASP agreed within 0.05 eV on a centre and 1 point on a share nine times in ten, but another choice of orbitals often changes a share by 10 to 60% of itself, and typically moves a centre by 0.1 eV, or by 0.3 for an early metal's d and 0.7 for a metal's p."}, "notes": ["Our DFT code projects the states on free atoms' orbitals, made orthogonal by Löwdin's method, and our own script averages over energy, so counts and shares are approximate.", "A shell's centre is the mean energy of the middle 80% of its filled states, over all its element's atoms, and its marks are the means around their 10% and 90% points. Its count includes its share of the bonds, so a formally empty shell has one too.", "In our tests against measurement (in arXiv:1505.05245 and arXiv:2007.11150), r²SCAN put the d states of Zn and Cd 1.6 to 3.2 eV too high.", "Energies are from the Fermi level, and states are counted down to −17 eV. A shell may have gaps between its marks, so its centre is a mean and needn't be a level. Weight in a distant band can pull a mark far out, and the centre too.", "Densities of states are of both spins, and are converged to about 5%, except beside narrow peaks and in dips. Those at the Fermi level are averaged over about 0.1 eV, so beside a steep edge they take in its tail.", "The rest of the states lies in shells that aren't named, such as most elements' outer s, or in no orbital, as between the atoms. Most metals' empty p shells aren't projected on, so their neighbours' counts and shares take in part of that weight.", "The empty d shells of Ba and Ca are projected on for the shares, and not for the counts.", "The d shells of Ba and Ca are wide enough to take in part of the neighbours' states, so their weight at the Fermi level can be too high.", "These states are calculated without spin–orbit coupling, which would split Ba 5p and Sn 5p."], "values": {"filled_shells": {"Ba 5p": {"electrons_per_atom": 6.0, "centre_eV": -14.59, "lower_mark_eV": -14.7, "upper_mark_eV": -14.5}, "Zn 3d": {"electrons_per_atom": 10.0, "centre_eV": -7.94, "lower_mark_eV": -8.2, "upper_mark_eV": -7.7}, "Sn 5s": {"electrons_per_atom": 1.7, "centre_eV": -7.6, "lower_mark_eV": -8.7, "upper_mark_eV": -4.4}, "Sn 5p": {"electrons_per_atom": 4.2, "centre_eV": -2.24, "lower_mark_eV": -4.7, "upper_mark_eV": -1.2}}, "states_at_the_fermi_level_per_eV_per_atom": 0.1, "mean_states_per_eV_per_atom_in_ranges_from_the_fermi_level": {"−1.5 to 0 eV": 0.22, "−0.3 to 0 eV": 0.077, "0 to 0.3 eV": 0.16, "0 to 1.5 eV": 0.73}, "shares_at_the_fermi_level_percent": {"Ba 5d": 34, "Ca 3d": 20, "Sn 5p": 17, "Sn 5s": 2, "the rest": 26}, "states_at_the_fermi_level_per_eV_per_atom_of_its_element": {"Ba 5d": 0.24, "Ca 3d": 0.074, "Zn 3d": 0.002, "Sn 5s": 0.006, "Sn 5p": 0.062}}, "structure": {"cell": {"a": 4.881, "c": 28.927}, "sites": [["Ba", "3a", 0, 0, 0], ["Ca", "6c", 0, 0, 0.1376], ["Zn", "6c", 0, 0, 0.4462], ["Sn", "6c", 0, 0, 0.2521]], "relaxed_in": "r²SCAN", "starting_structure": "a calculated one from the Alexandria database"}, "ground_state": {"method": "r²SCAN", "program": "our DFT code", "energy_above_hull_meV_per_atom": 99, "magnetic_order": "none"}, "notes_on_the_results": {"notes": ["Within 1.5 eV of the Fermi level the density of states, per eV and atom and averaged over about 0.1 eV, is highest (1.42) at +1.45 eV. Within 1.5 eV of the Fermi level it is lowest (0.073) at −0.15 eV."]}, "run_times": {"this_property": ["Our DFT code, r²SCAN single point with density of states, 2 runs (7 atoms, 9×9×9 k-mesh, 16×16×16 k-mesh for the density of states): 28 to 38 s each on 16 vCPUs (AMD EPYC).", "Of these, the runs added for the analysis of the shells (methods run: r²SCAN) used 10 vCPU-minutes.", "Of these, the runs added for the analysis of the Fermi level (methods run: r²SCAN) used 7.5 vCPU-minutes.", "A calculation may also rest on runs that weren't added for it."]}}